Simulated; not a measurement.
{"formula": "Sc6Zn2In", "space_group": "Immm", "property": "optical response and colour of a metal", "method": {"name": "r²SCAN", "program": "dft", "known_error": "In our tests on 21 metals, its reflectance near 633 nm missed the measured one by 4 percentage points in the median, but by 19 to 28 in copper, TiN and AuAl₂, and in an earlier test by 38 in VN."}, "notes": ["The spectrum is that of independent particles, without local fields or spin–orbit coupling. The free electrons' damping isn't calculated, but taken as 0.1 eV. The transitions between bands are smeared by 0.1 eV, and their lifetimes, which would smooth peaks and dips, are left out.", "A reflectance is a flat surface's at normal incidence, and the colour is that of its mirror reflection in daylight. They and ε are means over polarisations. The film is free-standing and has that mean ε, and the sunlight is AM1.5G. The sphere is far smaller than the wavelength, and a value for a range is a mean over photon energy.", "The lowest plasmon is taken as the first energy at which ε₁ rises through zero with an ε₂ under 2, or under 5 if that zero is sharp. The strongest peak of energy loss can lie far higher. Over 8 eV ε₁ often grazes zero, so the plasmon can be many eV wide, and another zero could have counted. Its energy hasn't been tested against measurement."], "values": {"unscreened_plasma_energy_of_free_electrons_eV": 1.7, "least_unscreened_plasma_energy_over_polarisations_eV": 0.99, "polarisation_of_plasmon_and_onset": "along c", "lowest_plasmon_eV": 13.1, "interband_onset_eV": null, "reflectance_percent": {"450 nm": 45, "550 nm": 48, "633 nm": 56, "650 nm": 58}, "permittivity_at_633_nm": {"ε1": -5.0, "ε2": 13}, "interband_ε2": {"0.5 eV": 58, "0.75 eV": 50, "1 eV": 38, "1.25 eV": 35, "1.5 eV": 23, "2 eV": 12, "3 eV": 9.1, "5 eV": 6.7}, "plasmonic_quality_−ε1/ε2_at_633_nm": 0.39, "colour_CIELAB": {"L*": 76, "a*": 4, "b*": 5, "C*": 6}, "sunlight_absorbed_by_an_opaque_piece_percent": 43, "daylight_through_a_10_nm_film_percent": 37, "width_of_hyperbolic_range_eV": 0.0, "absorption_of_a_small_sphere_in_water_um2_per_um3": {"400 to 700 nm": 24, "700 to 1350 nm": 5.4}, "mean_interband_ε2_from_800_to_2500_nm": 40}, "structure": {"cell": {"a": 9, "b": 8.978, "c": 9.834}, "sites": [["Sc", "8l", 0, 0.2051, 0.183], ["Sc", "8m", 0.2941, 0, 0.2394], ["Sc", "8n", 0.3102, 0.2816, 0], ["Zn", "4e", 0.1452, 0, 0], ["Zn", "4i", 0, 0, 0.3774], ["In", "2b", 0, 0.5, 0.5], ["In", "2d", 0.5, 0, 0.5]], "relaxed_in": "r²SCAN", "starting_structure": "a calculated one from the Alexandria database"}, "ground_state": {"method": "r²SCAN", "program": "dft", "energy_above_hull_meV_per_atom": 58, "magnetic_order": "none"}, "notes_on_the_results": {"notes": ["The free electrons' plasma energy is 1.70 eV (1.5 along a, 1.0 along b and 2.4 along c). The plasmon is given for light polarised along c, where the crystal conducts best. That polarisation's ε₁ first rises through zero at 0.41 eV, but with an ε₂ of 57 that is too damped to count as a plasmon. The lowest zero that is sharp, or has little loss, is the plasmon at 13.10 eV.", "For light polarised along c, the ε₂ of the transitions between bands is already over 1 at 0.3 eV, the lowest energy that is looked at, so no onset is given. A clear window, in which it stays under 1 just above the plasmon, is looked for only where the plasmon lies under 5 eV.", "At 633 nm, by axis, ε is −2.3 + 12i along a, −3.1 + 14i along b and −9.6 + 12i along c. Depending on the polarisation, it reflects 50% along a, 53% along b and 66% along c, a contrast of 16 points.", "The absorption of a small sphere of it in water has no strong, clear peak between 0.5 and 5 eV, but rises to 57 μm² per μm³ by 5 eV. The sphere's plasmon needs ε₁ near −3.5 and a small ε₂.", "From 3.39 eV to 4.05 eV, ε₁ is negative for one polarisation and positive for another, and that is the widest of several such stretches. But to count as hyperbolic it has to be larger in size than ε₂ in both, and no such range is 0.05 eV wide. Within that stretch it comes nearest at 3.84 eV, where ε is −0.73 + 6.6i along a, 0.67 + 6.4i along b and 1.4 + 6.9i along c."]}, "run_times": {"this_property": ["r²SCAN single point with independent-particle optics (18 atoms, 192 k-points, 276 bands, k·p interpolation between the k-points): 82 s on 16 vCPUs (AMD EPYC)."]}}